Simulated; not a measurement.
{"material": "amorphous Zr₄₆Sc₂₂Hf₁₈Al₁₄ oxide", "nominal_atomic_percent": {"Al": 4.96, "Hf": 6.38, "O": 64.54, "Sc": 7.8, "Zr": 16.31}, "how_its_cells_were_made": "The learned potential PET-MAD-S 1.6 cooled 6 melts of about 98 atoms (starting temperature 3700 to 4100 K) at 82 to 91 K/ps, with its pressure corrected to DFT's, to 45% of their starting temperature, and then to 300 K in a few ps. VASP, in r²SCAN+rVV10 without spin, then relaxed each glass's atoms and volume at 0 K. Springs kept the hot anions from pairing. So fast a quench leaves more disorder than a real glass has, and the composition may really crystallise or unmix.", "cell": "Number 2 of 6. One cell's values scatter about the glass's.", "atoms_in_the_cell": {"Al": 4, "Hf": 7, "O": 64, "Sc": 8, "Zr": 16}, "structure": {"method": "A learned potential's quench, last relaxed in r²SCAN+rVV10 by our DFT code.", "cubic_cell_side_angstrom": 10.627, "positions_angstrom": {"Al": [[4.35, 5.44, 3.95], [1.63, 7.23, 2.86], [7.89, 6.57, 10.53], [2.75, 8.07, 8.57]], "Hf": [[6.88, 8.01, 4.87], [2.75, 3.04, 5.24], [8.5, 6.36, 7.21], [0.26, 4.14, 7.23], [7.75, 0.17, 3.67], [10.25, 9.33, 5.15], [6.18, 3.53, 10.09]], "O": [[9.62, 10.02, 10.42], [5.77, 6.12, 4.85], [0.15, 10.42, 3.4], [6.57, 1.88, 6.31], [6.61, 7.42, 6.92], [7.8, 4.78, 0.11], [10.42, 5.97, 6.52], [8.66, 7.28, 9.08], [6.38, 8.54, 2.87], [4.26, 4.42, 5.8], [10.11, 4.54, 1.2], [3.1, 6.77, 4.1], [9.18, 4.23, 3.74], [10.29, 2.44, 8.44], [8.34, 6.41, 5.03], [2.54, 4.87, 0.49], [9.26, 0.59, 5.48], [0.91, 4.02, 5.17], [5.07, 4.74, 8.69], [1.01, 7.94, 9.01], [3.34, 9.68, 8.87], [8.75, 1.82, 3.21], [6.49, 3.74, 3.24], [6.15, 7.04, 10.58], [6.89, 4.77, 6.81], [2.86, 7.22, 1.52], [0.44, 7.71, 1.5], [5.0, 6.26, 2.44], [6.86, 9.98, 5.34], [8.4, 7.82, 1.04], [3.26, 6.84, 9.66], [9.06, 4.78, 8.3], [9.3, 2.1, 0.47], [2.22, 3.58, 7.41], [3.4, 7.29, 7.08], [8.44, 0.04, 8.36], [9.28, 3.18, 6.11], [0.55, 10.57, 8.35], [1.19, 10.5, 1.02], [1.1, 2.83, 0.12], [4.8, 8.62, 4.76], [1.3, 1.52, 5.71], [1.26, 9.38, 6.33], [3.89, 1.83, 6.52], [7.61, 2.48, 8.99], [8.72, 8.91, 3.8], [7.95, 10.37, 1.62], [1.15, 2.33, 3.07], [5.94, 0.92, 3.43], [4.93, 2.14, 9.21], [2.6, 9.25, 3.4], [4.89, 4.04, 0.87], [3.59, 1.49, 3.98], [0.65, 7.72, 4.35], [3.61, 10.06, 6.27], [4.55, 9.35, 1.1], [2.49, 1.41, 9.22], [3.52, 3.96, 3.35], [3.62, 1.35, 1.31], [9.24, 8.43, 6.7], [1.06, 5.57, 2.96], [6.68, 2.21, 0.95], [0.82, 4.9, 9.2], [6.21, 10.38, 10.11]], "Sc": [[8.31, 3.42, 2.05], [10.37, 5.74, 4.51], [5.25, 3.01, 7.28], [7.38, 4.59, 4.83], [5.08, 0.43, 5.32], [0.57, 1.0, 10.08], [1.38, 6.6, 10.52], [2.48, 3.52, 9.42]], "Zr": [[1.33, 3.96, 1.86], [6.58, 8.89, 0.89], [5.17, 6.02, 6.97], [10.25, 2.27, 4.54], [4.32, 8.22, 2.79], [9.94, 9.28, 1.71], [4.33, 6.0, 0.56], [8.4, 1.67, 7.2], [4.17, 0.36, 10.18], [2.8, 8.37, 5.45], [9.74, 3.81, 9.95], [7.96, 0.81, 10.31], [2.09, 0.48, 2.69], [2.22, 0.51, 7.29], [9.89, 9.04, 8.56], [4.97, 2.51, 2.5]]}}, "density": {"method": "The volume that VASP's r²SCAN+rVV10 gave after the learned potential's quench.", "known_error": "It was 4% from the measured density (root mean square) in 45 oxide glasses and dense films.", "g_per_cm3": 5.81}, "thermal_conductivity": {"method": "Calculated by the harmonic theory of Allen and Feldman, in r²SCAN+rVV10 without spin, by our plane-wave PAW DFT code. That relaxed the cell's atoms again at its volume, to 0.003 eV/Å, and found its force constants by perturbation theory, at 500 eV and Γ. They were interpolated to 4×4×4 wavevectors, with the long-ranged forces of the Born charges. A mode's diffusivity sums its couplings to the others by the heat flux, and we gave that sum's delta function a Gaussian's standard deviation of 1.2 meV, which is four spacings of the lower half of the modes. The modes have Bose–Einstein statistics, and the structure is frozen at every temperature. Anharmonicity, the long free paths of sound waves, any electrons' heat and a film's interfaces are left out.", "known_error": "It usually reads low, and it failed its check on films. For about 55 bulk oxide glasses at room temperature, it gave a median 0.8 of the measured value, and 0.65 to 1.1 for eight in ten. About a quarter of those were measured as diffusivities, which we multiplied by our own heat capacities. For 19 oxide and nitride films the median was 0.8 too, but that range was 0.5 to 1.6, and it predicted the changes between one laboratory's films no better than assuming none. In–Zn and In–Ga–Zn oxides read 0.45 to 0.75, and no oxide of Hf or Zr could be checked. Other temperatures are nearly unchecked, and the cold values can be much lower still, as Si₃N₄'s was at 100 K.", "at_300_k_w_per_m_k": 1.0, "along_x_y_and_z_at_300_k_w_per_m_k": [1.01, 0.954, 1.04], "by_temperature_w_per_m_k": {"100 K": 0.461, "150 K": 0.669, "200 K": 0.82, "250 K": 0.926, "300 K": 1.0, "400 K": 1.09, "500 K": 1.14, "600 K": 1.17}}, "dielectric_response": {"method": "Perturbation theory in r²SCAN+rVV10 by our DFT code, on a shifted 2×2×2 mesh, with the ions' part from the harmonic modes at Γ. One soft mode can dominate that part in a cell.", "known_error": "These weren't themselves checked against measurements. In 356 oxide cells both constants were a median 2% above those of a method in VASP, whose static constant erred by about 25% against measured oxides. That one was 1.6 to 1.8 times too high for five of nine films with much La or Zr, and only 0.4 to 0.6 of the four highest measured constants, those of Nb₂O₅, SrTa₂O₆, LaLuO₃ and a bismuth borate.", "electronic_dielectric_constant": 4.39, "static_dielectric_constant": 21.2, "mean_born_charges_e": {"Al": 3.08, "Hf": 4.98, "O": -2.46, "Sc": 3.75, "Zr": 5.03}}, "run_times": ["r²SCAN+rVV10 relaxation, perturbation theory with a field and Allen–Feldman sums in our DFT code (99 atoms): 681 s on 16 vCPUs (AMD EPYC)."]}